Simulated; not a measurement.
{"formula": "Sr5Co2N4", "space_group": "P4/ncc", "property": "magnetic ordering temperature, exchange couplings and magnons", "method": {"name": "r²SCAN fit to collinear orders' energies, with a classical Monte Carlo", "program": "The DFT code and UppASD 6.0.2", "known_error": "On insulators in our tests, it came within a quarter of the measured ordering temperature for 8 of 17, and was mostly too high."}, "notes": ["The couplings are from the energies of collinear orders, with the relaxed crystal held. 10 runs were made, in cells of up to 88 atoms. The k-meshes have 27 to 36 points.", "The Curie–Weiss temperature is much rougher than an ordering temperature, and can have the wrong sign where couplings compete.", "A coupling's neighbours are the number of such pairs that an atom of its first site has, on average.", "With the same couplings, quantum spins S would have mean-field and Curie–Weiss temperatures (S + 1)/S times as large as these classical ones.", "The remaining notes are on the crystal's structure and ground state.", "r²SCAN can choose the wrong magnetic order, or give one to a crystal that really has none."], "caution": "Some of these results are doubtful; see the notes after them.", "structure": {"origin_choice": 2, "cell": {"a": 8.659, "c": 12.354}, "sites": [["Sr", "4c", 0.25, 0.25, 0.1542], ["Sr", "16g", 0.0765, 0.6324, 0.0987], ["Co", "8f", 0.0908, 0.9092, 0.25], ["N", "16g", 0.0479, 0.6415, 0.8873]], "relaxed_in": "r²SCAN", "starting_structure": "a measured one from the Crystallography Open Database"}, "values": {"neel_temperature_K": 14, "mean_field_temperature_K": 38, "curie_weiss_temperature_K": -24, "model_keeps_the_order": true, "magnon_bandwidth_meV": 14, "fastest_magnon_speed_km_per_s": 3.8, "mean_spins_with_what_they_induce_μB": {"Co": 2.0}, "chief_couplings": [{"pair": "Co–Co", "distance_Å": 3.9, "neighbours": 1, "spins": "parallel", "J_meV": 2.9}, {"pair": "Co–Co", "distance_Å": 4.61, "neighbours": 4, "spins": "opposed", "J_meV": -2.0}, {"pair": "Co–Co", "distance_Å": 6.51, "neighbours": 2, "spins": "parallel", "J_meV": -0.6}]}, "ground_state": {"method": "r²SCAN", "program": "dft", "energy_above_hull_meV_per_atom": 0, "magnetic_order": "antiferromagnetic"}, "notes_on_the_results": {"notes": ["They are fitted to E = −Σ J e·e over pairs of unit vectors, so a positive J favours parallel spins. There are 5 couplings, out to 6.8 Å, which take in those of longer bonds. Of the couplings, 2 are too small to tell from none, and taken as none. The fit misses the energies by 0.28 meV per spin, where those energies span 8.2 meV per spin. So large a misfit could hide weak couplings that matter, so the results are rough.", "All of one atom's couplings add up to: Co +9.69 meV. In such a sum each counts as positive where it favours this order. In the model, parallel spins lie 8.0 meV per spin above this order, with the structure held.", "In the model this order is stable against every small turn, so no spiral, canting or other order lies lower.", "In one direction its order has next to no stiffness, since its layers or chains are hardly coupled or since couplings cancel, and a lone layer or chain of such spins never quite orders. So the Monte Carlo's figure is only an estimate: the temperature at which the order spreads across the finite sample that was simulated, or across one of its layers. Whether and where the real crystal orders would depend on its anisotropy and on quantum fluctuations, which are left out.", "The magnons are from linear spin-wave theory without anisotropy. The long waves' speed in the slowest direction couldn't be settled.", "The remaining notes are on the crystal's structure and ground state.", "Without a U, the gap in r²SCAN of a compound with moments on an open d shell can be several times too narrow."]}, "run_times": {"this_property": ["r²SCAN single point, 10 runs (spin-polarised): from 32 s (44 atoms, 36 k-points) to 98 s (88 atoms, 3×3×3 k-mesh) on 16 vCPUs (AMD EPYC), summing to 11 min.", "UppASD, classical Heisenberg Monte Carlo temperature scan with the model's ground state and spin waves (8 spins and 28 couplings per cell, supercells of some thousands of spins): 37 s on 16 vCPUs (Intel Xeon).", "Together these used 3.0 vCPU-hours."]}}